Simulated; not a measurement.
{"formula": "Ca3CoMnO6", "space_group": "C2/c", "property": "shifts of the vibrations at Γ with pressure", "method": {"name": "harmonic modes at Γ, from force constants by displacements in r²SCAN+U, in cells with 2% less and more volume, with the shape and atoms relaxed, in the same magnetic order", "program": "The DFT code, with our own scripts for the modes and their slopes", "known_error": "We haven't tested a magnet's slopes against measurement, but in 14 insulators without moments, half of 62 measured slopes, all under 10 cm⁻¹ per GPa, were met within 0.4."}, "notes": ["A Grüneisen parameter is −d ln ν/d ln V, and a slope is that times the frequency over the bulk modulus, both at zero pressure and 0 K.", "A line whose frequency is imaginary or zero is given no shift.", "In our tests, two codes' Grüneisen parameters differed by up to 0.15 for lines above 170 cm⁻¹, and mostly by up to 0.4 for those from 90 to 150, and none under 90 was compared. For a line near 90 cm⁻¹ that pressure softens fast, they were −5.9 and −4.4.", "Polar modes are taken at their transverse frequencies.", "The cell's angles change too, so the axes' changes needn't add up to the volume's.", "A negative frequency is an imaginary one.", "Wavevectors q are in the reciprocal axes of the conventional cell.", "The remaining notes are on the crystal's structure and ground state.", "In our tests on oxides, the gap in r²SCAN with a U missed measured ones by 0.5 eV on average, and was about as often too wide as too narrow.", "r²SCAN+U can choose the wrong magnetic order, or give one to a crystal that really has none.", "With a U, an order of the d orbitals can distort a crystal far more than it really does."], "caution": "Some of these results are doubtful; see the notes after them.", "structure": {"cell": {"a": 8.809, "b": 9.118, "c": 6.32, "beta": 92.64}, "sites": [["Ca", "4e", 0, 0.1107, 0.25], ["Ca", "8f", 0.1829, 0.43, 0.3877], ["Co", "4e", 0, 0.7454, 0.25], ["Mn", "4c", 0.25, 0.25, 0], ["O", "8f", 0.0644, 0.3508, 0.0434], ["O", "8f", 0.1309, 0.0845, 0.9156], ["O", "8f", 0.2333, 0.3142, 0.7137]], "relaxed_in": "r²SCAN+U (U = 2.3 eV on Co and 1.7 eV on Mn)", "starting_structure": "a measured one from the Crystallography Open Database"}, "values": {"highest_mode_slope_cm-1_per_GPa": null, "highest_mode_gruneisen_parameter": null, "least_gruneisen_parameter_of_modes_from_50_cm-1": null, "modes": [{"frequency_cm-1": -74, "symmetry": "Bg", "allowed_in": "Raman", "gruneisen_parameter": null, "slope_cm-1_per_GPa": null, "kinetic_energy_and_motion": "Co 64%, Ca 19%, O 17%"}, {"frequency_cm-1": -41, "symmetry": "Bu", "allowed_in": "infrared", "gruneisen_parameter": null, "slope_cm-1_per_GPa": null, "kinetic_energy_and_motion": "Co 62%, O 18%, Mn 17%"}, {"frequency_cm-1": 137, "symmetry": "Ag", "allowed_in": "Raman", "gruneisen_parameter": null, "slope_cm-1_per_GPa": null, "kinetic_energy_and_motion": "Co 77%"}, {"frequency_cm-1": 168, "symmetry": "Bu", "allowed_in": "infrared", "gruneisen_parameter": null, "slope_cm-1_per_GPa": null, "kinetic_energy_and_motion": "Ca 68%"}, {"frequency_cm-1": 172, "symmetry": "Au", "allowed_in": "infrared", "gruneisen_parameter": null, "slope_cm-1_per_GPa": null, "kinetic_energy_and_motion": "Ca 61%, Co 33%"}, {"frequency_cm-1": 177, "symmetry": "Bu", "allowed_in": "infrared", "gruneisen_parameter": null, "slope_cm-1_per_GPa": null, "kinetic_energy_and_motion": "Ca 93%"}, {"frequency_cm-1": 177, "symmetry": "Au", "allowed_in": "infrared", "gruneisen_parameter": null, "slope_cm-1_per_GPa": null, "kinetic_energy_and_motion": "Co 40%, Ca 36%, Mn 17%"}, {"frequency_cm-1": 179, "symmetry": "Ag", "allowed_in": "Raman", "gruneisen_parameter": null, "slope_cm-1_per_GPa": null, "kinetic_energy_and_motion": "Ca 99%"}, {"frequency_cm-1": 179, "symmetry": "Bg", "allowed_in": "Raman", "gruneisen_parameter": null, "slope_cm-1_per_GPa": null, "kinetic_energy_and_motion": "O 57%, Ca 26%, Co 17%"}, {"frequency_cm-1": 181, "symmetry": "Bg", "allowed_in": "Raman", "gruneisen_parameter": null, "slope_cm-1_per_GPa": null, "kinetic_energy_and_motion": "Ca 77%"}, {"frequency_cm-1": 195, "symmetry": "Ag", "allowed_in": "Raman", "gruneisen_parameter": null, "slope_cm-1_per_GPa": null, "kinetic_energy_and_motion": "Ca 95%"}, {"frequency_cm-1": 196, "symmetry": "Bg", "allowed_in": "Raman", "gruneisen_parameter": null, "slope_cm-1_per_GPa": null, "kinetic_energy_and_motion": "Ca 89%"}, {"frequency_cm-1": 199, "symmetry": "Bu", "allowed_in": "infrared", "gruneisen_parameter": null, "slope_cm-1_per_GPa": null, "kinetic_energy_and_motion": "Mn 35%, O 34%, Ca 19%"}, {"frequency_cm-1": 203, "symmetry": "Au", "allowed_in": "infrared", "gruneisen_parameter": null, "slope_cm-1_per_GPa": null, "kinetic_energy_and_motion": "Mn 36%, O 33%, Ca 26%"}, {"frequency_cm-1": 205, "symmetry": "Bg", "allowed_in": "Raman", "gruneisen_parameter": null, "slope_cm-1_per_GPa": null, "kinetic_energy_and_motion": "O 87%"}, {"frequency_cm-1": 205, "symmetry": "Bu", "allowed_in": "infrared", "gruneisen_parameter": null, "slope_cm-1_per_GPa": null, "kinetic_energy_and_motion": "Ca 70%, Co 20%"}, {"frequency_cm-1": 221, "symmetry": "Au", "allowed_in": "infrared", "gruneisen_parameter": null, "slope_cm-1_per_GPa": null, "kinetic_energy_and_motion": "Ca 64%, Mn 19%, O 17%"}, {"frequency_cm-1": 225, "symmetry": "Ag", "allowed_in": "Raman", "gruneisen_parameter": null, "slope_cm-1_per_GPa": null, "kinetic_energy_and_motion": "Ca 55%, O 44%"}, {"frequency_cm-1": 230, "symmetry": "Ag", "allowed_in": "Raman", "gruneisen_parameter": null, "slope_cm-1_per_GPa": null, "kinetic_energy_and_motion": "O 84%"}, {"frequency_cm-1": 239, "symmetry": "Bu", "allowed_in": "infrared", "gruneisen_parameter": null, "slope_cm-1_per_GPa": null, "kinetic_energy_and_motion": "Ca 51%, O 31%"}, {"frequency_cm-1": 243, "symmetry": "Au", "allowed_in": "infrared", "gruneisen_parameter": null, "slope_cm-1_per_GPa": null, "kinetic_energy_and_motion": "Ca 57%, O 29%"}, {"frequency_cm-1": 245, "symmetry": "Bg", "allowed_in": "Raman", "gruneisen_parameter": null, "slope_cm-1_per_GPa": null, "kinetic_energy_and_motion": "O 52%, Ca 35%"}, {"frequency_cm-1": 248, "symmetry": "Bg", "allowed_in": "Raman", "gruneisen_parameter": null, "slope_cm-1_per_GPa": null, "kinetic_energy_and_motion": "Co 48%, Ca 33%, O 19%"}, {"frequency_cm-1": 248, "symmetry": "Ag", "allowed_in": "Raman", "gruneisen_parameter": null, "slope_cm-1_per_GPa": null, "kinetic_energy_and_motion": "O 87%"}, {"frequency_cm-1": 251, "symmetry": "Bg", "allowed_in": "Raman", "gruneisen_parameter": null, "slope_cm-1_per_GPa": null, "kinetic_energy_and_motion": "Ca 55%, O 44%"}, {"frequency_cm-1": 262, "symmetry": "Bu", "allowed_in": "infrared", "gruneisen_parameter": null, "slope_cm-1_per_GPa": null, "kinetic_energy_and_motion": "O 52%, Ca 46%"}, {"frequency_cm-1": 263, "symmetry": "Ag", "allowed_in": "Raman", "gruneisen_parameter": null, "slope_cm-1_per_GPa": null, "kinetic_energy_and_motion": "O 59%, Ca 35%"}, {"frequency_cm-1": 266, "symmetry": "Bu", "allowed_in": "infrared", "gruneisen_parameter": null, "slope_cm-1_per_GPa": null, "kinetic_energy_and_motion": "Ca 51%, O 47%"}, {"frequency_cm-1": 273, "symmetry": "Au", "allowed_in": "infrared", "gruneisen_parameter": null, "slope_cm-1_per_GPa": null, "kinetic_energy_and_motion": "Ca 70%, O 27%"}, {"frequency_cm-1": 295, "symmetry": "Ag", "allowed_in": "Raman", "gruneisen_parameter": null, "slope_cm-1_per_GPa": null, "kinetic_energy_and_motion": "Ca 81%"}, {"frequency_cm-1": 295, "symmetry": "Au", "allowed_in": "infrared", "gruneisen_parameter": null, "slope_cm-1_per_GPa": null, "kinetic_energy_and_motion": "Mn 36%, O 35%, Ca 30%"}, {"frequency_cm-1": 297, "symmetry": "Bg", "allowed_in": "Raman", "gruneisen_parameter": null, "slope_cm-1_per_GPa": null, "kinetic_energy_and_motion": "Ca 84%"}, {"frequency_cm-1": 302, "symmetry": "Bg", "allowed_in": "Raman", "gruneisen_parameter": null, "slope_cm-1_per_GPa": null, "kinetic_energy_and_motion": "Ca 66%, Co 27%"}, {"frequency_cm-1": 313, "symmetry": "Au", "allowed_in": "infrared", "gruneisen_parameter": null, "slope_cm-1_per_GPa": null, "kinetic_energy_and_motion": "O 92%"}, {"frequency_cm-1": 316, "symmetry": "Bu", "allowed_in": "infrared", "gruneisen_parameter": null, "slope_cm-1_per_GPa": null, "kinetic_energy_and_motion": "O 89%"}, {"frequency_cm-1": 323, "symmetry": "Au", "allowed_in": "infrared", "gruneisen_parameter": null, "slope_cm-1_per_GPa": null, "kinetic_energy_and_motion": "O 95%"}, {"frequency_cm-1": 330, "symmetry": "Bu", "allowed_in": "infrared", "gruneisen_parameter": null, "slope_cm-1_per_GPa": null, "kinetic_energy_and_motion": "Co 45%, O 44%"}, {"frequency_cm-1": 376, "symmetry": "Bu", "allowed_in": "infrared", "gruneisen_parameter": null, "slope_cm-1_per_GPa": null, "kinetic_energy_and_motion": "O 97%"}, {"frequency_cm-1": 376, "symmetry": "Au", "allowed_in": "infrared", "gruneisen_parameter": null, "slope_cm-1_per_GPa": null, "kinetic_energy_and_motion": "O 94%"}, {"frequency_cm-1": 400, "symmetry": "Bg", "allowed_in": "Raman", "gruneisen_parameter": null, "slope_cm-1_per_GPa": null, "kinetic_energy_and_motion": "O 99%"}, {"frequency_cm-1": 405, "symmetry": "Ag", "allowed_in": "Raman", "gruneisen_parameter": null, "slope_cm-1_per_GPa": null, "kinetic_energy_and_motion": "O 99%"}, {"frequency_cm-1": 417, "symmetry": "Bu", "allowed_in": "infrared", "gruneisen_parameter": null, "slope_cm-1_per_GPa": null, "kinetic_energy_and_motion": "O 65%, Mn 27%"}, {"frequency_cm-1": 421, "symmetry": "Au", "allowed_in": "infrared", "gruneisen_parameter": null, "slope_cm-1_per_GPa": null, "kinetic_energy_and_motion": "O 69%, Mn 25%"}, {"frequency_cm-1": 432, "symmetry": "Bu", "allowed_in": "infrared", "gruneisen_parameter": null, "slope_cm-1_per_GPa": null, "kinetic_energy_and_motion": "O 57%, Mn 40%"}, {"frequency_cm-1": 433, "symmetry": "Bg", "allowed_in": "Raman", "gruneisen_parameter": null, "slope_cm-1_per_GPa": null, "kinetic_energy_and_motion": "O 91%"}, {"frequency_cm-1": 438, "symmetry": "Ag", "allowed_in": "Raman", "gruneisen_parameter": null, "slope_cm-1_per_GPa": null, "kinetic_energy_and_motion": "O 99%"}, {"frequency_cm-1": 442, "symmetry": "Bg", "allowed_in": "Raman", "gruneisen_parameter": null, "slope_cm-1_per_GPa": null, "kinetic_energy_and_motion": "O 98%"}, {"frequency_cm-1": 447, "symmetry": "Bu", "allowed_in": "infrared", "gruneisen_parameter": null, "slope_cm-1_per_GPa": null, "kinetic_energy_and_motion": "O 63%, Mn 35%"}, {"frequency_cm-1": 447, "symmetry": "Au", "allowed_in": "infrared", "gruneisen_parameter": null, "slope_cm-1_per_GPa": null, "kinetic_energy_and_motion": "O 67%, Mn 30%"}, {"frequency_cm-1": 503, "symmetry": "Bu", "allowed_in": "infrared", "gruneisen_parameter": null, "slope_cm-1_per_GPa": null, "kinetic_energy_and_motion": "O 76%, Mn 24%; stretches Mn–O"}, {"frequency_cm-1": 506, "symmetry": "Au", "allowed_in": "infrared", "gruneisen_parameter": null, "slope_cm-1_per_GPa": null, "kinetic_energy_and_motion": "O 72%, Mn 27%; stretches Mn–O"}, {"frequency_cm-1": 507, "symmetry": "Ag", "allowed_in": "Raman", "gruneisen_parameter": null, "slope_cm-1_per_GPa": null, "kinetic_energy_and_motion": "O 100%"}, {"frequency_cm-1": 525, "symmetry": "Bu", "allowed_in": "infrared", "gruneisen_parameter": null, "slope_cm-1_per_GPa": null, "kinetic_energy_and_motion": "O 71%, Mn 25%; stretches Mn–O"}, {"frequency_cm-1": 534, "symmetry": "Au", "allowed_in": "infrared", "gruneisen_parameter": null, "slope_cm-1_per_GPa": null, "kinetic_energy_and_motion": "O 78%, Mn 21%"}, {"frequency_cm-1": 537, "symmetry": "Bg", "allowed_in": "Raman", "gruneisen_parameter": null, "slope_cm-1_per_GPa": null, "kinetic_energy_and_motion": "O 100%; stretches Mn–O"}, {"frequency_cm-1": 538, "symmetry": "Ag", "allowed_in": "Raman", "gruneisen_parameter": null, "slope_cm-1_per_GPa": null, "kinetic_energy_and_motion": "O 100%; stretches Mn–O"}, {"frequency_cm-1": 569, "symmetry": "Au", "allowed_in": "infrared", "gruneisen_parameter": null, "slope_cm-1_per_GPa": null, "kinetic_energy_and_motion": "O 76%, Mn 20%; stretches Mn–O"}, {"frequency_cm-1": 572, "symmetry": "Ag", "allowed_in": "Raman", "gruneisen_parameter": null, "slope_cm-1_per_GPa": null, "kinetic_energy_and_motion": "O 99%; stretches Mn–O"}, {"frequency_cm-1": 573, "symmetry": "Bg", "allowed_in": "Raman", "gruneisen_parameter": null, "slope_cm-1_per_GPa": null, "kinetic_energy_and_motion": "O 99%; stretches Mn–O"}, {"frequency_cm-1": 576, "symmetry": "Bu", "allowed_in": "infrared", "gruneisen_parameter": null, "slope_cm-1_per_GPa": null, "kinetic_energy_and_motion": "O 74%, Mn 22%; stretches Mn–O"}, {"frequency_cm-1": 579, "symmetry": "Au", "allowed_in": "infrared", "gruneisen_parameter": null, "slope_cm-1_per_GPa": null, "kinetic_energy_and_motion": "O 78%, Mn 21%; stretches Mn–O"}, {"frequency_cm-1": 658, "symmetry": "Bg", "allowed_in": "Raman", "gruneisen_parameter": null, "slope_cm-1_per_GPa": null, "kinetic_energy_and_motion": "O 99%; stretches Mn–O"}, {"frequency_cm-1": 669, "symmetry": "Ag", "allowed_in": "Raman", "gruneisen_parameter": null, "slope_cm-1_per_GPa": null, "kinetic_energy_and_motion": "O 100%; stretches Mn–O"}], "bulk_modulus_GPa": 135, "percent_change_of_axes_for_1_percent_of_volume": {"a": 0.3, "b": 0.37, "c": 0.33}}, "ground_state": {"method": "r²SCAN+U", "program": "dft", "energy_above_hull_meV_per_atom": 0, "magnetic_order": "ferrimagnetic"}, "notes_on_the_results": {"notes": ["Those differ slightly, which adds to the error of any difference between the runs, and can by itself fail a check.", "An imaginary frequency means that in r²SCAN+U the crystal would distort along that vibration. Moving the atoms along the vibration at 74i cm⁻¹ would lower the space group to P-1.", "No shift counts as a value, since the structure is unstable as calculated.", "Its harmonic spectrum, by frozen waves, has a mode of 83i cm⁻¹ at the zone-boundary point q = (1, 0, 0), so the crystal may distort at 0 K, and all of this is for the undistorted structure.", "The remaining notes are on the crystal's structure and ground state.", "The crystal's relaxation began in space group R-3c with 22 atoms in the primitive cell, and didn't keep that symmetry."]}, "run_times": {"this_property": ["r²SCAN+U relaxation in a fixed cell, 7 runs (22 atoms, 150 k-points, spin-polarised): from 21 s (1 step) to 57 s (6 steps) on 16 vCPUs (AMD EPYC), summing to 4.3 min.", "r²SCAN+U finite-difference Γ-point phonons with their ground state, 2 runs (22 atoms, 54 k-points, spin-polarised): 12 to 13 min each on 16 vCPUs (AMD EPYC).", "r²SCAN+U finite-difference Γ-point phonons with their ground state (22 atoms, 54 k-points, spin-polarised): 38 min on 16 vCPUs (AMD EPYC).", "Together these used 18 vCPU-hours."]}}